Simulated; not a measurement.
{"formula": "LiZrSbS4", "space_group": "Imma", "property": "band gap", "method": {"name": "HSE06, without phonons or spin–orbit coupling, but for the values that name the coupling", "program": "dft", "known_error": "In our tests on 27 semiconductors to which it gave under 1 eV, HSE06 missed the measured gap by 0.2 eV on average."}, "notes": ["The change that spin–orbit coupling makes to the gap is from HSE06 made self-consistent with it.", "Coordinates of k are in the reciprocal axes of the conventional cell."], "values": {"band_gap_eV": 0.98, "gap_type": "indirect", "valence_top_at": "zone-boundary point k = (0, 0, 1)", "conduction_bottom_at": "Γ", "least_direct_gap_eV": 1.05, "least_direct_gap_at": "zone-boundary point k = (0, 0, 1)", "band_gap_with_spin_orbit_eV": 0.97, "least_direct_gap_with_spin_orbit_eV": 1.05}, "structure": {"cell": {"a": 7.527, "b": 7.728, "c": 11.105}, "sites": [["Li", "4e", 0, 0.25, 0.6262], ["Zr", "4c", 0.25, 0.25, 0.25], ["Sb", "4a", 0, 0, 0], ["S", "8h", 0, 0.0192, 0.2435], ["S", "8i", 0.2485, 0.25, 0.4803]], "relaxed_in": "r²SCAN", "starting_structure": "a calculated one from the Alexandria database"}, "ground_state": {"method": "r²SCAN", "program": "dft", "energy_above_hull_meV_per_atom": 7, "band_gap_eV": 0.6, "band_gap_with_spin_orbit_eV": 0.59, "magnetic_order": "none"}, "run_times": {"this_property": ["HSE06 single point with band energies (14 atoms, 48 k-points, bands at 1 k-point): 50 s on 16 vCPUs (Intel Xeon).", "HSE06 single point (14 atoms, 16 k-points): 16 s on 16 vCPUs (Intel Xeon).", "HSE06+SOC single point (14 atoms, 16 k-points): 1.7 min on 16 vCPUs (Intel Xeon).", "Together these used 45 vCPU-minutes."]}}